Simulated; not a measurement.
{"step": "CCCO* → C2* + CO*", "face": "Ru(10-15)", "about": "Part of a network of reactions for the thermal atomic layer deposition of Ru on itself. The slab was cut from the crystal at rev-vdW-DF2's lattice (a = 2.711, c = 4.276 Å), and is 7.2 Å thick, with its lowest 50% of atoms held. It has narrow (0001) terraces, between steps of both close-packed sorts. In rev-vdW-DF2's tests of this slab with Cl, CO and an adatom, a finer k-mesh than the energies' moved an energy of adsorption by up to 0.01 eV (0.6%), a wider cell (where the site was the same) by 0.01 eV (0.6%), and more held layers by 0.13 eV (7.0%), where the percentages are of those energies' mean size.", "method": "Plane-wave PAW DFT in our DFT code. rev-vdW-DF2 made the structures and vibrations, from starts that learned potentials proposed, and r²SCAN+rVV10, optB88-vdW and RPBE are single points on those structures. optB88-vdW is close kin to rev-vdW-DF2, so their agreement shows little, and RPBE has no dispersion, so it binds large fragments too weakly. A star marks what is adsorbed. Each fragment is alone in its cell on a clean face, where a film that grows is crowded and rough. Energies are electronic, with no zero-point energy unless they say so. The slab is Ru80, with its lowest 40 atoms held, in a cell of 1.35 nm² by 22.5 Å, with a dipole correction. Its k-mesh is 2×2 shifted for structures and 3×3 for energies, which are extrapolated from a Gaussian smearing of 0.2 eV. Each energy had a search for lower electronic states. rev-vdW-DF2's also tested for a magnet, and the other methods have spin only where it found one. Wavenumbers are with the slab held still, so by the reduced mass the stretch of a bond to one of its atoms is too low, by up to about half where that atom is much the lighter. Reactants and products are each at their lowest found, and apart, from runs that aren't among those timed here. Atoms count as bonded within 1.22 times the sum of their covalent radii plus 0.1 Å, and hollows of different stacking aren't told apart.", "search": "The learned potential PET-MAD began 18 scans and 40 guesses with the bonds half made, and refined the lowest, which it also tried at 24 other places. Another learned potential climbed from 32 copies of the lowest tops. DFT tried 2 of the lowest paths, and a lower one may exist. Moves between sites and conformers are taken to be faster than the step. One calculator jumped between all these structures, which is the likely cause of any warning on its trajectory's energy.", "known_errors": ["Against 15 barriers of small molecules on Ru, Rh, Ir and NiAl, derived from measurements (three are those of functionals that match molecular beams, one of them RPBE), the mean absolute error was 0.41 eV (46% of the mean size) in rev-vdW-DF2, 0.50 (55%) in r²SCAN+rVV10, 0.35 (39%) in optB88-vdW and 0.16 (18%) in RPBE. On average rev-vdW-DF2 put the 7 from the gas 0.56 eV (77%) too low, the 5 splittings on the surface 0.29 eV (31%) too low and the 3 recombinations 0.28 eV (22%) too high. In rev-vdW-DF2, 29 differences between them of over 0.2 eV (0.87 on average) were 58% off, and 86% had the right sign. So rev-vdW-DF2 missed our pass mark (0.2 eV and 25%, with differences under 50% off and 85% right in sign). RPBE met it. Trends between faces are barely tested. No measured case had a halogen, a precursor or a large ligand, or was on Mo or a silicide.", "No measured case had B, Si, P, a bare cluster or a C–C scission, and the error in an energy of formation grows with each atom.", "A random 162 steps were searched again on PET-MAD alone, about three times as hard and from another seed. In rev-vdW-DF2 its top was over 0.1 eV lower (about 14% of a typical barrier) in 24, and that much higher in 11. Only 10 of the lower ones were converged saddles that lead to the products, and those were at most 0.5 eV lower.", "As a test of the program alone, VASP made r²SCAN+rVV10 single points on the same structures for 1099 steps of smaller fragments without spin. Its barriers differed from our DFT code's by a mean 0.004 eV (0.6% of their mean size), and by at most 0.03."], "outcome": "The top is a saddle that was converged on DFT's forces, with a negative curvature along its mode. DFT relaxations from its two sides gave the structures before and after it. Those could stop at 0.05 eV/Å, so either may be a shelf and no true minimum.", "top_above_the_reactants_eV": {"rev-vdW-DF2": 0.24, "r²SCAN+rVV10": 0.22, "optB88-vdW": 0.25, "RPBE": 0.25, "range": "0.03 eV, 12% of their mean size (0.03 eV without RPBE)"}, "reaction_energy_eV": {"rev-vdW-DF2": -1.02, "r²SCAN+rVV10": -1.21, "optB88-vdW": -0.93, "RPBE": -0.62, "range": "0.59 eV, 62% of their mean size (0.28 eV without RPBE)", "signs": "agree"}, "rates": {"about": "By transition-state theory, at kT/h over the highest in free energy of the top and the two sides, with no tunnelling, diffusion or count of equivalent paths. Where two fragments meet, a constant is per site, and is to be multiplied by both coverages. The adsorbate's atoms vibrate harmonically on a rigid slab, with imaginary modes and those under 50 cm⁻¹ raised to that, which understates the entropy of what is loosely bound.", "°C": [200, 300, 400], "forward": {"rev-vdW-DF2_zero_point_change_to_the_top_eV": -0.05, "rev-vdW-DF2_prefactor_over_the_top_at_300_°C_per_s": "9.8e+12", "log10_rate_constant_per_s": {"rev-vdW-DF2": [10.9, 11.3, 11.6], "r²SCAN+rVV10": [11.1, 11.5, 11.7], "optB88-vdW": [10.7, 11.2, 11.5], "RPBE": [10.7, 11.2, 11.5], "range": [0.4, 0.3, 0.2], "range_without_RPBE": [0.4, 0.3, 0.2]}}, "backward": {"rev-vdW-DF2_zero_point_change_to_the_top_eV": 0.01, "rev-vdW-DF2_prefactor_over_the_top_at_300_°C_per_s": "2.6e+13", "log10_rate_constant_per_s": {"rev-vdW-DF2": [-0.1, 2.3, 3.9], "r²SCAN+rVV10": [-2.0, 0.7, 2.6], "optB88-vdW": [0.7, 2.9, 4.5], "RPBE": [4.0, 5.6, 6.8], "range": [6.0, 4.9, 4.2], "range_without_RPBE": [2.7, 2.2, 1.9]}}}, "in_rev-vdW-DF2": {"apart": {"CCCO*": "C to 3 Ru; C to 2 Ru; C to 1 Ru", "C2*": "C to 3 Ru; C to 4 Ru", "CO*": "C to 3 Ru; O to 2 Ru"}, "along_the_path": {"before": {"eV_against_the_top_on_the_structures_mesh": -0.24, "parting_C2–C3_Å": 1.41, "bonded": "C to 3 Ru; C to 2 Ru; C to 1 Ru"}, "top": {"eV_against_the_top_on_the_structures_mesh": 0.0, "parting_C2–C3_Å": 1.74, "bonded": "C to 3 Ru; C to 2 Ru; C to 1 Ru"}, "after": {"eV_against_the_top_on_the_structures_mesh": -1.17, "parting_C2–C3_Å": 3.07, "bonded": "C to 3 Ru; C to 4 Ru; C to 2 Ru"}}, "at_the_top": {"bonds_to_the_slab_Å": {"C1–Ru(s)": [1.98, 2.09, 2.11], "C2–Ru(s)": [2.01, 2.15], "C3–Ru(s)": [1.94]}, "own_bonds_Å": {"C1–C2": 1.4, "C2–C3": 1.74, "C3–O4": 1.18}, "bader_charge_e": -1.0, "bader_charges_e": {"C1": -0.5, "C2": -0.31, "C3": 0.88, "O4": -1.06}, "work_function_eV": {"clean": 4.87, "with_it": 5.25}, "d_band_centre_of_the_bonded_atoms_when_clean_eV": -1.45, "largest_move_of_a_slab_atom_Å": 0.13, "wavenumbers_cm-1": "457i 53 140 328 345 370 382 405 496 608 1176 1816", "structure_Å": "C1 0.00 0.00 0.00; C2 1.24 0.20 0.61; C3 1.90 -1.00 1.66; O4 1.53 -1.24 2.75; Ru(s) 0.55 -1.38 -1.50; Ru(s) 0.25 1.43 -1.50; Ru(s) -1.86 -0.22 -0.63; Ru(s) 2.82 -1.11 -0.04; Ru(s) 2.50 1.60 -0.09"}}, "run_times": ["a search for a fragment's poses with the learned potential PET-MAD (84 atoms): 375 s on 16 vCPUs (Intel Xeon).", "a search for a step's saddles with the learned potential PET-MAD (84 atoms): 545 s on 16 vCPUs (Intel Xeon).", "rev-vdW-DF2 search for a saddle and its ends in our DFT code, with the learned potential PET-MAD choosing the steps (84 atoms): 1,044 s on 16 vCPUs (AMD EPYC).", "rev-vdW-DF2 relaxation of a slab in our DFT code (80 atoms): 45 s on 16 vCPUs (AMD EPYC).", "rev-vdW-DF2 single point on a slab in our DFT code, with a search for lower electronic states, 3 runs (80 to 84 atoms): 29 to 680 s each on 16 vCPUs (AMD EPYC, Intel Xeon).", "r²SCAN+rVV10 single point on a slab in our DFT code, with a search for lower electronic states, 2 runs (80 to 84 atoms): 156 to 208 s each on 16 vCPUs (AMD EPYC).", "optB88-vdW single point on a slab in our DFT code, with a search for lower electronic states, 2 runs (80 to 84 atoms): 54 to 71 s each on 16 vCPUs (AMD EPYC).", "RPBE single point on a slab in our DFT code, with a search for lower electronic states, 2 runs (80 to 84 atoms): 37 to 91 s each on 16 vCPUs (AMD EPYC, Intel Xeon).", "searches for saddles and their ends with a learned potential, and not DFT (84 atoms): 28 s on one shared H100.", "rev-vdW-DF2 force constants of an adsorbate by finite differences in our DFT code (84 atoms): 570 s on 16 vCPUs (AMD EPYC)."]}